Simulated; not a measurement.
{"formula": "NaHCl2", "space_group": "R-3m", "property": "refractive index and optical absorption", "method": {"name": "r²SCAN by independent particles, moved to HSE06's gap, without excitons, local fields, phonons or spin–orbit coupling", "program": "dft", "known_error": "In our tests on 54 crystals with direct gaps over 1.2 eV, it missed the refractive index measured below the gap by 3% on average, while Abbe numbers were about a quarter too high, and absorption near the edge was often only half the measured."}, "notes": ["The onsets rest on HSE06's gap, which is too narrow in such halides, and leave out excitons, which lower a real edge and so take back part of that error. In our tests on five, that gap lay from 1.5 eV under the measured edge of absorption to 0.3 above it.", "The remaining notes are on the crystal's structure and ground state.", "The gap of a halide in r²SCAN is typically 25 to 35% too narrow, by our tests."], "structure": {"cell": {"a": 4.22, "c": 17.721}, "sites": [["Na", "3a", 0, 0, 0], ["H", "3b", 0, 0, 0.5], ["Cl", "6c", 0, 0, 0.4125]], "relaxed_in": "r²SCAN", "starting_structure": "a calculated one from the Alexandria database"}, "values": {"refractive_index_at_long_wavelengths": 1.57, "electronic_permittivity": 2.46, "refractive_index_at_589_nm": 1.59, "refractive_index_at_589_nm_by_polarisation": {"across c": 1.5, "along c": 1.75}, "birefringence_at_long_wavelengths": 0.238, "birefringence_at_589_nm": 0.254, "abbe_number": 44, "onset_of_direct_absorption_at_1_per_μm_eV": 6.84, "onset_above_band_gap_eV": 0.04, "onset_of_direct_absorption_at_10_per_μm_eV": 7.43, "direct_absorption_at_589_nm_per_μm": 0, "efficiency_of_an_ideal_solar_cell_0.5_μm_thick_by_direct_absorption_percent": 0.0}, "ground_state": {"method": "r²SCAN", "program": "dft", "energy_above_hull_meV_per_atom": 28, "magnetic_order": "none"}, "notes_on_the_results": {"notes": ["Every transition is moved up by 0.55 eV, which makes the least direct gap 6.81 eV, as in HSE06. That is also its band gap, to within 0.02 eV.", "The transition across r²SCAN's least direct gap, at Γ, is allowed: its Kane energy 2|p|²/m is 4.28 eV, as a mean over polarisations (0.00 across c and 13 along c).", "Some polarisation reaches 1 per μm at 6.81 eV, and at 7.18 eV all of them do, a spread of 0.36 eV. By axis, it is first reached at 7.18 eV across c and 6.81 eV along c.", "Up to 14 eV, the mean ε₂, smoothed by 0.1 eV, has peaks of 6.9 at 8.7 eV, 3.2 at 11.2 eV and 2.8 at 12.4 eV."]}, "run_times": {"this_property": ["HSE06 single point with band energies (4 atoms, 108 k-points, bands at 4 k-points): 9 s on 16 vCPUs (Intel Xeon).", "r²SCAN single point with independent-particle optics (4 atoms, 196 k-points, 32 bands, k·p interpolation between the k-points): 18 s on 4 vCPUs (Intel Xeon).", "r²SCAN single point with independent-particle optics (4 atoms, 196 k-points, 1 k-point for the optics, 12 empty bands): 4 s on 4 vCPUs (Intel Xeon).", "Together these used 3.9 vCPU-minutes."]}}